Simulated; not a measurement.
{"formula": "PrV2Al20", "space_group": "Fd-3m", "property": "optical response and colour of a metal", "method": {"name": "r²SCAN", "program": "our DFT code", "known_error": "In our tests on 21 metals, its reflectance near 633 nm missed the measured one by 4 percentage points in the median, but by 19 to 28 in copper, TiN and AuAl₂, and in an earlier test by 38 in VN."}, "notes": ["The spectrum is that of independent particles, without local fields or spin–orbit coupling. The free electrons' damping isn't calculated, but taken as 0.1 eV. The transitions between bands are smeared by 0.1 eV, and their lifetimes, which would smooth peaks and dips, are left out.", "A reflectance is a flat surface's at normal incidence, and the colour is that of its mirror reflection in daylight. They and ε are means over polarisations. The film is free-standing and has that mean ε, and the sunlight is AM1.5G. The sphere is far smaller than the wavelength, and a value for a range is a mean over photon energy.", "The 4f electrons of Pr are held in the core, so every transition from or to them is missing.", "The lowest plasmon is taken as the first energy at which ε₁ rises through zero with an ε₂ under 2, or under 5 if that zero is sharp. The strongest peak of energy loss can lie far higher. Over 8 eV ε₁ often grazes zero, so the plasmon can be many eV wide, and another zero could have counted. Its energy hasn't been tested against measurement.", "The remaining notes are on the crystal's structure and ground state.", "Pr is calculated as trivalent, with its 4f electrons held in the core, so their moment and levels are left out. Its PAW file is pslibrary's, regenerated with an added f projector that was set by agreement with VASP."], "values": {"unscreened_plasma_energy_of_free_electrons_eV": 2.81, "lowest_plasmon_eV": 16.23, "interband_onset_eV": null, "reflectance_percent": {"450 nm": 63, "550 nm": 67, "633 nm": 68, "650 nm": 70}, "permittivity_at_633_nm": {"ε1": -13, "ε2": 25}, "interband_ε2": {"0.5 eV": 153, "0.75 eV": 129, "1 eV": 94, "1.25 eV": 62, "1.5 eV": 43, "2 eV": 25, "3 eV": 20, "5 eV": 8.1}, "plasmonic_quality_−ε1/ε2_at_633_nm": 0.52, "colour_CIELAB": {"L*": 85, "a*": -1, "b*": 3, "C*": 3}, "sunlight_absorbed_by_an_opaque_piece_percent": 28, "daylight_through_a_10_nm_film_percent": 15, "absorption_of_a_small_sphere_in_water_um2_per_um3": {"400 to 700 nm": 11, "700 to 1350 nm": 2.4}, "mean_interband_ε2_from_800_to_2500_nm": 93}, "structure": {"origin_choice": 2, "cell": {"a": 14.465}, "sites": [["Pr", "8a", 0.125, 0.125, 0.125], ["V", "16d", 0.5, 0.5, 0.5], ["Al", "16c", 0, 0, 0], ["Al", "48f", 0.4872, 0.125, 0.125], ["Al", "96g", 0.0584, 0.0584, 0.3269]], "relaxed_in": "r²SCAN", "starting_structure": "a calculated one from the Materials Project"}, "ground_state": {"method": "r²SCAN", "program": "our DFT code", "energy_above_hull_meV_per_atom": 0, "magnetic_order_without_4f_moments": "none"}, "notes_on_the_results": {"notes": ["The mean ε₁ first rises through zero at 0.64 eV, but with an ε₂ of 135 that is too damped to count as a plasmon. The lowest zero that is sharp, or has little loss, is the plasmon at 16.23 eV.", "The mean ε₂ of the transitions between bands is already over 1 at 0.3 eV, the lowest energy that is looked at, so no onset is given. A clear window, in which it stays under 1 just above the plasmon, is looked for only where the plasmon lies under 5 eV.", "The absorption of a small sphere of it in water has no strong, clear peak between 0.5 and 5 eV, but rises to 40 μm² per μm³ by 5 eV. The sphere's plasmon needs ε₁ near −3.5 and a small ε₂."]}, "run_times": {"this_property": ["Our DFT code, r²SCAN single point with independent-particle optics (46 atoms, 5×5×5 k-mesh, 254 empty bands): 28 min on 16 vCPUs (AMD EPYC)."]}}